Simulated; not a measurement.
{"formula": "CsBO2", "space_group": "R-3c", "property": "dielectric response", "method": {"name": "r²SCAN perturbation theory, at 0 K", "program": "dft", "known_error": "In our tests against measurements, in r²SCAN, electronic permittivities of main-group and closed-shell compounds were typically 4% too high (65 crystals), and static ones under 20 were 4% off (85, mostly measured at room temperature)."}, "notes": ["The indices and the reflectance, at normal incidence, hold well below the gap and above the vibrations, and the polarisability is by Clausius and Mossotti's relation. A single permittivity is a mean over directions, and the single index and the reflectance follow from the mean electronic permittivity. The principal indices are listed lowest first, and the birefringence is their spread.", "Tensors have x along a and y in the plane of a and b, and a Born tensor is that of the atom at its site's listed position, with a row for each direction of the field. An element's sites are numbered in the structure's order.", "The listed frequencies are harmonic, at Γ and transverse, with each degenerate set given once. Stability away from Γ wasn't calculated.", "The remaining notes are on the crystal's structure and ground state.", "The gap in r²SCAN is typically 20 to 30% too narrow, by our tests."], "structure": {"cell": {"a": 13.704, "c": 8.364}, "sites": [["Cs", "18e", 0.4407, 0, 0.25], ["B", "18e", 0.1056, 0, 0.25], ["O", "18e", 0.2017, 0, 0.25], ["O", "18e", 0.8992, 0, 0.25]], "relaxed_in": "r²SCAN", "starting_structure": "a measured one from the Crystallography Open Database"}, "values": {"static_permittivity": 7.58, "electronic_permittivity": 2.49, "ionic_permittivity": 5.09, "refractive_index": 1.58, "principal_refractive_indices": [1.518, 1.607, 1.607], "birefringence": 0.089, "reflectance_below_the_gap": 0.05, "electronic_polarisability_Å3_per_formula_unit": 5.98, "static_permittivity_tensor": [[6.42, 0, 0], [0, 6.42, 0], [0, 0, 9.9]], "electronic_permittivity_tensor": [[2.58, 0, 0], [0, 2.58, 0], [0, 0, 2.3]], "born_charges_e": [{"site": "Cs", "mean": 1.33, "tensor": [[1.3, 0, 0], [0, 1.39, -0.11], [0, -0.13, 1.31]]}, {"site": "B", "mean": 1.96, "tensor": [[3.04, 0, 0], [0, 2.36, 0.03], [0, 0.01, 0.48]]}, {"site": "O1", "mean": -1.71, "tensor": [[-2.4, 0, 0], [0, -1.49, -0.12], [0, -0.11, -1.24]]}, {"site": "O2", "mean": -1.59, "tensor": [[-1.5, 0, 0], [0, -2.71, -0.07], [0, -0.07, -0.55]]}], "infrared_active_frequencies_cm-1": [34, 49, 73, 84, 118, 126, 128, 160, 175, 371, 467, 599, 715, 732, 949, 1068, 1209, 1409], "permittivity_that_each_adds": [1.04, 0.0, 0.79, 1.2, 0.65, 0.0, 0.51, 0.25, 0.26, 0.05, 0.0, 0.0, 0.0, 0.03, 0.01, 0.0, 0.17, 0.13], "other_optical_frequencies_cm-1": [31, 38, 50, 55, 63, 85, 89, 89, 104, 126, 129, 156, 173, 375, 465, 599, 600, 600, 705, 753, 768, 769, 952, 1068, 1198, 1415, 1515, 1526], "highest_polar_longitudinal_frequency_cm-1": 1475}, "ground_state": {"method": "r²SCAN", "program": "dft", "energy_above_hull_meV_per_atom": 0, "magnetic_order": "none"}, "notes_on_the_results": {"notes": ["Of the 5.09 that the ions add to the mean permittivity, 1.20 comes from the vibration at 84 cm⁻¹ (kinetic energy 60% O, 25% Cs and 14% B), 1.04 from that at 34 cm⁻¹ (80% Cs and 15% O) and 0.79 from that at 73 cm⁻¹ (83% Cs and 13% O). The polar vibrations' mean frequency, weighted by what each adds and taken over inverse squares, is 62 cm⁻¹.", "The lowest optical vibration's kinetic energy is 54% Cs, 33% O and 13% B, and the highest one's 74% B and 26% O.", "The structure's symmetry forbids piezoelectricity."]}, "run_times": {"this_property": ["r²SCAN DFPT Γ-point phonons, permittivity and Born charges with their ground state (24 atoms, 3×3×3 k-mesh, further k-points of its own for the field's response): 44 s on 16 vCPUs (AMD EPYC)."]}}